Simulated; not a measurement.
{"material": "amorphous Si₀.₈Ta₀.₂O₂.₁ on 4H-SiC", "family": "amorphous insulators on GaN and silicon carbide", "design": {"channel": "4H-SiC", "host": "Si", "guest": "Ta", "share": 0.2, "nitrogen": 0}, "what": "one periodic stack of amorphous Si₀.₈Ta₀.₂O₂.₁ and 4H-SiC(0001), with two interfaces", "formula": "Ta6C120H24O75Si144", "method": "Quenched from the melt with the learned potential PET-MAD, and partly relaxed in r²SCAN with the channel's inner planes held. The barriers use this stack's line-up, HSE06 edges for the channel, and dielectric-dependent PBE0 edges for the vibrating glass. The channel is two mirrored halves, whose backs are capped with hydrogen and face each other across a gap.", "check_against_measurements": {"summary": "Barriers for holes were compared with 18 photoemission values from three groups, mostly of simple oxides on GaN. A change of insulator within one group's values was 0.63 eV off, against 1.03 eV for predicting no change, but among the metal oxides alone it was hardly better than predicting no change. Barriers for electrons failed the same check (1.6 eV off, no better than no change), and oxynitrides, the interface's own dipole and the other properties are unchecked.", "properties": {"barrier for holes": {"bar": "missed, with an error in a change of 0.63 eV, where 0.5 was allowed and predicting no change gives 1.03", "least_change_taken_as_resolved": "0.65 eV"}}, "failed": {"barrier for electrons": "an error in a change of 1.63 eV, against a bar of 0.50 and 1.60 for predicting no change"}}, "known_limit": "Against 12 measured cases on GaN and SiC, ten of this method's conduction edges were within about 0.8 eV, as often high as low. MgO's was about 3 eV too low, and that of an oxide of Al and Ti 1.5 eV too high. So a change in the barrier for electrons between insulators was no better than predicting none.", "caveats": ["By our own rule, a cell is partly crystallised if its cations' strongest Bragg peak is over half a perfect crystal's. Glassy ones have 0.15 to 0.4 of it, and some lie between.", "The hybrid's gaps of these glasses can miss those of real films by about 2 eV either way. Silica's is 9.9 eV against a measured 8.9 (Afanas'ev and Stesmans, 2000), and MgO's barriers on GaN are 2.3 eV for holes and 0.1 for electrons, against a measured 1.2 and 2.8 (Supardan and colleagues, 2019)."], "against_photoemission": "This very pair wasn't compared. In the check's SiO₂ on 4H-SiC, the insulator's conduction edge over the channel's valence edge is 0.13 eV above one group's measured value, and the barrier for holes is 0.88 eV above one group's measured value. This design may miss by another amount.", "quench_ps": 13.8, "partly_crystallised": false, "strongest_bragg_peak_of_the_cations": 0.278, "barriers_ev": {"electrons": 1.868, "holes": 3.241}, "r2scan_gap_at_one_k_point_ev": 2.672, "largest_force_left_ev_angstrom": 0.033, "structure_from_learned_potential": {"lattice_angstrom": [[9.228, 5.328, 0.0], [-9.228, 5.328, 0.0], [0.0, 0.0, 43.726]], "sites_fractional": [["Si", 0.9969, 0.5026, 0.6253], ["Si", 0.1647, 0.8266, 0.6273], ["Si", 0.0019, 0.0021, 0.627], ["Si", 0.1625, 0.3415, 0.6274], ["Si", 0.331, 0.668, 0.6213], ["Si", 0.3269, 0.1652, 0.6257], ["Si", 0.491, 0.5036, 0.6277], ["Si", 0.6653, 0.8411, 0.6275], ["Si", 0.4963, 0.9954, 0.6277], ["Si", 0.6617, 0.3339, 0.6284], ["Si", 0.8295, 0.6684, 0.627], ["Si", 0.8349, 0.1705, 0.6273], ["C", 0.162, 0.666, 0.6099], ["C", 0.3308, 0.9978, 0.6134], ["C", 0.1632, 0.1714, 0.6126], ["C", 0.3285, 0.4986, 0.6105], ["C", 0.5011, 0.8367, 0.6107], ["C", 0.4961, 0.3352, 0.614], ["C", 0.6627, 0.6701, 0.6139], ["C", 0.8354, 0.0031, 0.6133], ["C", 0.6641, 0.1665, 0.6144], ["C", 0.8275, 0.5001, 0.6128], ["C", 0.0, 0.8343, 0.6133], ["C", 0.9961, 0.3355, 0.612], ["Si", 0.1653, 0.6667, 0.568], ["Si", 0.3329, 0.999, 0.5696], ["Si", 0.1659, 0.1678, 0.5693], ["Si", 0.3323, 0.4987, 0.5683], ["Si", 0.501, 0.8346, 0.5684], ["Si", 0.4995, 0.334, 0.5698], ["Si", 0.6656, 0.6674, 0.5699], ["Si", 0.8339, 0.0005, 0.5695], ["Si", 0.6662, 0.1667, 0.57], ["Si", 0.8319, 0.4998, 0.5694], ["Si", 0.0003, 0.8335, 0.5695], ["Si", 0.9995, 0.3336, 0.569], ["C", 0.1667, 0.5, 0.5549], ["C", 0.3333, 0.8333, 0.5549], ["C", 0.1667, 1.0, 0.5549], ["C", 0.3333, 0.3333, 0.5549], ["C", 0.5, 0.6667, 0.5549], ["C", 0.5, 0.1667, 0.5549], ["C", 0.6667, 0.5, 0.5549], ["C", 0.8333, 0.8333, 0.5549], ["C", 0.6667, 1.0, 0.5549], ["C", 0.8333, 0.3333, 0.5549], ["C", 0.0, 0.6667, 0.5549], ["C", 0.0, 0.1667, 0.5549], ["Si", 0.1667, 0.5, 0.5116], ["Si", 0.3333, 0.8333, 0.5116], ["Si", 0.1667, 1.0, 0.5116], ["Si", 0.3333, 0.3333, 0.5116], ["Si", 0.5, 0.6667, 0.5116], ["Si", 0.5, 0.1667, 0.5116], ["Si", 0.6667, 0.5, 0.5116], ["Si", 0.8333, 0.8333, 0.5116], ["Si", 0.6667, 1.0, 0.5116], ["Si", 0.8333, 0.3333, 0.5116], ["Si", 0.0, 0.6667, 0.5116], ["Si", 0.0, 0.1667, 0.5116], ["C", 0.1667, 0.6667, 0.4971], ["C", 0.3333, 0.0, 0.4971], ["C", 0.1667, 0.1667, 0.4971], ["C", 0.3333, 0.5, 0.4971], ["C", 0.5, 0.8333, 0.4971], ["C", 0.5, 0.3333, 0.4971], ["C", 0.6667, 0.6667, 0.4971], ["C", 0.8333, 0.0, 0.4971], ["C", 0.6667, 0.1667, 0.4971], ["C", 0.8333, 0.5, 0.4971], ["C", 0.0, 0.8333, 0.4971], ["C", 0.0, 0.3333, 0.4971], ["Si", 0.1667, 0.6667, 0.454], ["Si", 0.3333, 0.0, 0.454], ["Si", 0.1667, 0.1667, 0.454], ["Si", 0.3333, 0.5, 0.454], ["Si", 0.5, 0.8333, 0.454], ["Si", 0.5, 0.3333, 0.454], ["Si", 0.6667, 0.6667, 0.454], ["Si", 0.8333, 0.0, 0.454], ["Si", 0.6667, 0.1667, 0.454], ["Si", 0.8333, 0.5, 0.454], ["Si", 0.0, 0.8333, 0.454], ["Si", 0.0, 0.3333, 0.454], ["C", 1.0, 0.5, 0.4397], ["C", 0.1667, 0.8333, 0.4397], ["C", 0.0, 0.0, 0.4397], ["C", 0.1667, 0.3333, 0.4397], ["C", 0.3333, 0.6667, 0.4397], ["C", 0.3333, 0.1667, 0.4397], ["C", 0.5, 0.5, 0.4397], ["C", 0.6667, 0.8333, 0.4397], ["C", 0.5, 1.0, 0.4397], ["C", 0.6667, 0.3333, 0.4397], ["C", 0.8333, 0.6667, 0.4397], ["C", 0.8333, 0.1667, 0.4397], ["Si", 1.0, 0.5, 0.3964], ["Si", 0.1667, 0.8333, 0.3964], ["Si", 0.0, 0.0, 0.3964], ["Si", 0.1667, 0.3333, 0.3964], ["Si", 0.3333, 0.6667, 0.3964], ["Si", 0.3333, 0.1667, 0.3964], ["Si", 0.5, 0.5, 0.3964], ["Si", 0.6667, 0.8333, 0.3964], ["Si", 0.5, 1.0, 0.3964], ["Si", 0.6667, 0.3333, 0.3964], ["Si", 0.8333, 0.6667, 0.3964], ["Si", 0.8333, 0.1667, 0.3964], ["C", 0.1667, 0.6667, 0.382], ["C", 0.3333, 0.0, 0.382], ["C", 0.1667, 0.1667, 0.382], ["C", 0.3333, 0.5, 0.382], ["C", 0.5, 0.8333, 0.382], ["C", 0.5, 0.3333, 0.382], ["C", 0.6667, 0.6667, 0.382], ["C", 0.8333, 0.0, 0.382], ["C", 0.6667, 0.1667, 0.382], ["C", 0.8333, 0.5, 0.382], ["C", 0.0, 0.8333, 0.382], ["C", 0.0, 0.3333, 0.382], ["H", 0.1667, 0.6667, 0.3575], ["H", 0.3333, 0.0, 0.3575], ["H", 0.1667, 0.1667, 0.3575], ["H", 0.3333, 0.5, 0.3575], ["H", 0.5, 0.8333, 0.3575], ["H", 0.5, 0.3333, 0.3575], ["H", 0.6667, 0.6667, 0.3575], ["H", 0.8333, 0.0, 0.3575], ["H", 0.6667, 0.1667, 0.3575], ["H", 0.8333, 0.5, 0.3575], ["H", 0.0, 0.8333, 0.3575], ["H", 0.0, 0.3333, 0.3575], ["Si", 0.9957, 0.4993, 0.9976], ["Si", 0.1727, 0.8373, 0.9989], ["Si", 0.9972, 0.9997, 0.0009], ["Si", 0.1681, 0.3292, 0.9973], ["Si", 0.336, 0.6722, 0.9978], ["Si", 0.3359, 0.1707, 0.9994], ["Si", 0.5107, 0.5027, 0.999], ["Si", 0.6675, 0.8358, 0.0025], ["Si", 0.5027, 0.0018, 0.0021], ["Si", 0.6709, 0.3289, 0.0003], ["Si", 0.8354, 0.6714, 0.0015], ["Si", 0.8336, 0.1635, 0.0006], ["C", 0.1656, 0.6654, 0.0126], ["C", 0.3351, 0.0037, 0.0146], ["C", 0.1672, 0.1663, 0.0141], ["C", 0.3369, 0.5011, 0.0106], ["C", 0.4991, 0.8326, 0.0154], ["C", 0.5044, 0.3338, 0.0138], ["C", 0.6682, 0.669, 0.0156], ["C", 0.8342, 0.0006, 0.0167], ["C", 0.6697, 0.1653, 0.0156], ["C", 0.8334, 0.5008, 0.0142], ["C", 0.0052, 0.836, 0.0137], ["C", 0.0024, 0.3345, 0.0121], ["Si", 0.1661, 0.6661, 0.0567], ["Si", 0.3331, 0.0008, 0.0576], ["Si", 0.1667, 0.1667, 0.0573], ["Si", 0.3339, 0.5004, 0.0562], ["Si", 0.4994, 0.8327, 0.058], ["Si", 0.5008, 0.3334, 0.0573], ["Si", 0.6665, 0.6667, 0.0582], ["Si", 0.8335, 0.0004, 0.0586], ["Si", 0.6672, 0.1663, 0.0582], ["Si", 0.8335, 0.5001, 0.0574], ["Si", 0.0015, 0.8341, 0.0574], ["Si", 0.0009, 0.3338, 0.0566], ["C", 0.1667, 0.5, 0.0719], ["C", 0.3333, 0.8333, 0.0719], ["C", 0.1667, 1.0, 0.0719], ["C", 0.3333, 0.3333, 0.0719], ["C", 0.5, 0.6667, 0.0719], ["C", 0.5, 0.1667, 0.0719], ["C", 0.6667, 0.5, 0.0719], ["C", 0.8333, 0.8333, 0.0719], ["C", 0.6667, 1.0, 0.0719], ["C", 0.8333, 0.3333, 0.0719], ["C", 0.0, 0.6667, 0.0719], ["C", 0.0, 0.1667, 0.0719], ["Si", 0.1667, 0.5, 0.1152], ["Si", 0.3333, 0.8333, 0.1152], ["Si", 0.1667, 1.0, 0.1152], ["Si", 0.3333, 0.3333, 0.1152], ["Si", 0.5, 0.6667, 0.1152], ["Si", 0.5, 0.1667, 0.1152], ["Si", 0.6667, 0.5, 0.1152], ["Si", 0.8333, 0.8333, 0.1152], ["Si", 0.6667, 1.0, 0.1152], ["Si", 0.8333, 0.3333, 0.1152], ["Si", 0.0, 0.6667, 0.1152], ["Si", 0.0, 0.1667, 0.1152], ["C", 0.1667, 0.6667, 0.1296], ["C", 0.3333, 0.0, 0.1296], ["C", 0.1667, 0.1667, 0.1296], ["C", 0.3333, 0.5, 0.1296], ["C", 0.5, 0.8333, 0.1296], ["C", 0.5, 0.3333, 0.1296], ["C", 0.6667, 0.6667, 0.1296], ["C", 0.8333, 0.0, 0.1296], ["C", 0.6667, 0.1667, 0.1296], ["C", 0.8333, 0.5, 0.1296], ["C", 0.0, 0.8333, 0.1296], ["C", 0.0, 0.3333, 0.1296], ["Si", 0.1667, 0.6667, 0.1728], ["Si", 0.3333, 0.0, 0.1728], ["Si", 0.1667, 0.1667, 0.1728], ["Si", 0.3333, 0.5, 0.1728], ["Si", 0.5, 0.8333, 0.1728], ["Si", 0.5, 0.3333, 0.1728], ["Si", 0.6667, 0.6667, 0.1728], ["Si", 0.8333, 0.0, 0.1728], ["Si", 0.6667, 0.1667, 0.1728], ["Si", 0.8333, 0.5, 0.1728], ["Si", 0.0, 0.8333, 0.1728], ["Si", 0.0, 0.3333, 0.1728], ["C", 1.0, 0.5, 0.187], ["C", 0.1667, 0.8333, 0.187], ["C", 0.0, 0.0, 0.187], ["C", 0.1667, 0.3333, 0.187], ["C", 0.3333, 0.6667, 0.187], ["C", 0.3333, 0.1667, 0.187], ["C", 0.5, 0.5, 0.187], ["C", 0.6667, 0.8333, 0.187], ["C", 0.5, 1.0, 0.187], ["C", 0.6667, 0.3333, 0.187], ["C", 0.8333, 0.6667, 0.187], ["C", 0.8333, 0.1667, 0.187], ["Si", 1.0, 0.5, 0.2303], ["Si", 0.1667, 0.8333, 0.2303], ["Si", 0.0, 0.0, 0.2303], ["Si", 0.1667, 0.3333, 0.2303], ["Si", 0.3333, 0.6667, 0.2303], ["Si", 0.3333, 0.1667, 0.2303], ["Si", 0.5, 0.5, 0.2303], ["Si", 0.6667, 0.8333, 0.2303], ["Si", 0.5, 1.0, 0.2303], ["Si", 0.6667, 0.3333, 0.2303], ["Si", 0.8333, 0.6667, 0.2303], ["Si", 0.8333, 0.1667, 0.2303], ["C", 0.1667, 0.6667, 0.2448], ["C", 0.3333, 0.0, 0.2448], ["C", 0.1667, 0.1667, 0.2448], ["C", 0.3333, 0.5, 0.2448], ["C", 0.5, 0.8333, 0.2448], ["C", 0.5, 0.3333, 0.2448], ["C", 0.6667, 0.6667, 0.2448], ["C", 0.8333, 0.0, 0.2448], ["C", 0.6667, 0.1667, 0.2448], ["C", 0.8333, 0.5, 0.2448], ["C", 0.0, 0.8333, 0.2448], ["C", 0.0, 0.3333, 0.2448], ["H", 0.1667, 0.6667, 0.2692], ["H", 0.3333, 0.0, 0.2692], ["H", 0.1667, 0.1667, 0.2692], ["H", 0.3333, 0.5, 0.2692], ["H", 0.5, 0.8333, 0.2692], ["H", 0.5, 0.3333, 0.2692], ["H", 0.6667, 0.6667, 0.2692], ["H", 0.8333, 0.0, 0.2692], ["H", 0.6667, 0.1667, 0.2692], ["H", 0.8333, 0.5, 0.2692], ["H", 0.0, 0.8333, 0.2692], ["H", 0.0, 0.3333, 0.2692], ["O", 0.9366, 0.2349, 0.7879], ["O", 0.8088, 0.9712, 0.9137], ["Si", 0.8648, 0.174, 0.8209], ["Si", 0.5627, 0.9006, 0.6881], ["O", 0.2006, 0.3966, 0.7735], ["Si", 0.2227, 0.5917, 0.8564], ["O", 0.3382, 0.192, 0.9621], ["O", 0.6722, 0.6847, 0.9159], ["O", 0.7312, 0.2026, 0.8293], ["O", 0.4728, 0.4039, 0.8589], ["O", 0.4862, 0.5358, 0.7787], ["O", 0.9671, 0.4869, 0.96], ["O", 0.4493, 0.9937, 0.8236], ["O", 0.999, 0.5143, 0.6624], ["Ta", 0.9809, 0.2092, 0.6986], ["O", 0.191, 0.5996, 0.7057], ["O", 0.4637, 0.5118, 0.6643], ["O", 0.6553, 0.3319, 0.6658], ["O", 0.8679, 0.0411, 0.7223], ["O", 0.5533, 0.7645, 0.8154], ["Ta", 0.9484, 0.8367, 0.8033], ["Si", 0.6941, 0.5903, 0.9416], ["O", 0.2032, 0.8492, 0.9616], ["Si", 0.0484, 0.5872, 0.8048], ["Si", 0.8183, 0.402, 0.9389], ["O", 0.2796, 0.4815, 0.8639], ["O", 0.7519, 0.4964, 0.924], ["O", 0.7196, 0.4105, 0.8652], ["Si", 0.3472, 0.4092, 0.7604], ["O", 0.6105, 0.9636, 0.8644], ["Si", 0.5546, 0.3132, 0.8539], ["O", 0.9686, 0.9967, 0.9639], ["O", 0.6953, 0.5115, 0.7113], ["O", 0.3431, 0.7525, 0.8636], ["O", 0.8293, 0.6743, 0.6639], ["Si", 0.8288, 0.8965, 0.7419], ["Si", 0.5923, 0.1106, 0.7413], ["O", 0.3447, 0.709, 0.9607], ["O", 0.0192, 0.0093, 0.6656], ["O", 0.2076, 0.0163, 0.7159], ["Ta", 0.1157, 0.0076, 0.878], ["O", 0.3873, 0.9051, 0.913], ["Si", 0.3203, 0.3629, 0.8749], ["Si", 0.6221, 0.344, 0.7017], ["O", 0.7516, 0.6959, 0.8021], ["O", 0.6107, 0.0024, 0.7184], ["Si", 0.0417, 0.3701, 0.7663], ["O", 0.6407, 0.1244, 0.7767], ["Si", 0.2499, 0.2385, 0.9382], ["O", 0.3286, 0.6705, 0.6574], ["O", 0.7985, 0.0001, 0.8203], ["O", 0.8488, 0.3318, 0.9088], ["Si", 0.66, 0.8804, 0.8412], ["Si", 0.8232, 0.9937, 0.9502], ["Si", 0.0944, 0.6483, 0.6862], ["O", 0.4905, 0.1628, 0.8732], ["Ta", 0.8851, 0.3872, 0.8656], ["O", 0.4234, 0.0623, 0.7465], ["Si", 0.1699, 0.0828, 0.6863], ["O", 0.9963, 0.3321, 0.7299], ["O", 0.8293, 0.6849, 0.9647], ["O", 0.8288, 0.1406, 0.9629], ["O", 0.4938, 0.9944, 0.9651], ["O", 0.6812, 0.8538, 0.9652], ["O", 0.0544, 0.7431, 0.7984], ["O", 0.3592, 0.4639, 0.7256], ["O", 0.8344, 0.7902, 0.7172], ["O", 0.0287, 0.5122, 0.7716], ["O", 0.4933, 0.9737, 0.6653], ["Si", 0.6069, 0.6978, 0.7884], ["O", 0.3022, 0.1437, 0.6625], ["O", 0.3266, 0.246, 0.7605], ["O", 0.2261, 0.9295, 0.8683], ["O", 0.1903, 0.5963, 0.8199], ["O", 0.5456, 0.5097, 0.962], ["O", 0.3372, 0.3602, 0.912], ["O", 0.8536, 0.1808, 0.6651], ["O", 0.157, 0.0924, 0.9178], ["O", 0.7194, 0.7985, 0.8622], ["O", 0.9582, 0.9385, 0.7676], ["O", 0.9136, 0.4916, 0.8261], ["Si", 0.3464, 0.1485, 0.7344], ["Ta", 0.4257, 0.9557, 0.8699], ["O", 0.5439, 0.2723, 0.8169], ["O", 0.6844, 0.266, 0.724], ["O", 0.1498, 0.2023, 0.7057], ["O", 0.1536, 0.3607, 0.6649], ["Si", 0.5772, 0.1414, 0.81], ["Si", 0.3544, 0.8611, 0.9481], ["Si", 0.7828, 0.8229, 0.8964], ["O", 0.9616, 0.2652, 0.85], ["O", 0.171, 0.3062, 0.9598], ["O", 0.6889, 0.3089, 0.9637], ["O", 0.1592, 0.7981, 0.6647], ["Si", 0.8359, 0.6585, 0.7005], ["O", 0.2016, 0.2025, 0.8626], ["O", 0.072, 0.5421, 0.8754], ["O", 0.452, 0.2668, 0.7092], ["Ta", 0.3431, 0.5608, 0.6913], ["O", 0.6698, 0.8755, 0.6645], ["O", 0.0229, 0.9573, 0.8356], ["O", 0.485, 0.7439, 0.705], ["O", 0.675, 0.8137, 0.76], ["O", 0.942, 0.8429, 0.8922], ["O", 0.9829, 0.6594, 0.7095]]}, "structure_after_r2scan": {"lattice_angstrom": [[9.228, 5.328, 0.0], [-9.228, 5.328, 0.0], [0.0, 0.0, 43.726]], "sites_fractional": [["Si", 0.9978, 0.5011, 0.6253], ["Si", 0.1656, 0.8252, 0.6274], ["Si", 0.0025, 0.0011, 0.627], ["Si", 0.1635, 0.3396, 0.6271], ["Si", 0.3319, 0.6667, 0.6216], ["Si", 0.3281, 0.1638, 0.6257], ["Si", 0.4922, 0.5019, 0.6276], ["Si", 0.666, 0.839, 0.6273], ["Si", 0.4974, 0.9941, 0.6279], ["Si", 0.663, 0.3324, 0.6283], ["Si", 0.8301, 0.6667, 0.6271], ["Si", 0.8354, 0.1688, 0.6273], ["C", 0.1632, 0.6648, 0.6101], ["C", 0.3317, 0.9967, 0.6135], ["C", 0.1644, 0.1698, 0.6125], ["C", 0.3296, 0.4978, 0.6105], ["C", 0.5014, 0.8352, 0.6108], ["C", 0.497, 0.3337, 0.614], ["C", 0.6638, 0.6686, 0.6139], ["C", 0.8359, 0.0016, 0.6132], ["C", 0.6648, 0.1653, 0.6144], ["C", 0.8285, 0.499, 0.6128], ["C", 0.0005, 0.833, 0.6136], ["C", 0.9968, 0.3341, 0.612], ["Si", 0.1655, 0.6664, 0.5681], ["Si", 0.3331, 0.9986, 0.5696], ["Si", 0.1659, 0.1676, 0.5693], ["Si", 0.3324, 0.4986, 0.5684], ["Si", 0.501, 0.8343, 0.5685], ["Si", 0.4996, 0.3338, 0.5698], ["Si", 0.6657, 0.667, 0.5698], ["Si", 0.8341, 0.0003, 0.5695], ["Si", 0.6663, 0.1663, 0.57], ["Si", 0.832, 0.4995, 0.5694], ["Si", 0.0004, 0.8333, 0.5697], ["Si", 0.9995, 0.3334, 0.569], ["C", 0.1667, 0.5, 0.5549], ["C", 0.3333, 0.8333, 0.5549], ["C", 0.1667, 1.0, 0.5549], ["C", 0.3333, 0.3333, 0.5549], ["C", 0.5, 0.6667, 0.5549], ["C", 0.5, 0.1667, 0.5549], ["C", 0.6667, 0.5, 0.5549], ["C", 0.8333, 0.8333, 0.5549], ["C", 0.6667, 1.0, 0.5549], ["C", 0.8333, 0.3333, 0.5549], ["C", 0.0, 0.6667, 0.5549], ["C", 0.0, 0.1667, 0.5549], ["Si", 0.1667, 0.5, 0.5116], ["Si", 0.3333, 0.8333, 0.5116], ["Si", 0.1667, 1.0, 0.5116], ["Si", 0.3333, 0.3333, 0.5116], ["Si", 0.5, 0.6667, 0.5116], ["Si", 0.5, 0.1667, 0.5116], ["Si", 0.6667, 0.5, 0.5116], ["Si", 0.8333, 0.8333, 0.5116], ["Si", 0.6667, 1.0, 0.5116], ["Si", 0.8333, 0.3333, 0.5116], ["Si", 0.0, 0.6667, 0.5116], ["Si", 0.0, 0.1667, 0.5116], ["C", 0.1667, 0.6667, 0.4971], ["C", 0.3333, 0.0, 0.4971], ["C", 0.1667, 0.1667, 0.4971], ["C", 0.3333, 0.5, 0.4971], ["C", 0.5, 0.8333, 0.4971], ["C", 0.5, 0.3333, 0.4971], ["C", 0.6667, 0.6667, 0.4971], ["C", 0.8333, 0.0, 0.4971], ["C", 0.6667, 0.1667, 0.4971], ["C", 0.8333, 0.5, 0.4971], ["C", 0.0, 0.8333, 0.4971], ["C", 0.0, 0.3333, 0.4971], ["Si", 0.1667, 0.6667, 0.454], ["Si", 0.3333, 0.0, 0.454], ["Si", 0.1667, 0.1667, 0.454], ["Si", 0.3333, 0.5, 0.454], ["Si", 0.5, 0.8333, 0.454], ["Si", 0.5, 0.3333, 0.454], ["Si", 0.6667, 0.6667, 0.454], ["Si", 0.8333, 0.0, 0.454], ["Si", 0.6667, 0.1667, 0.454], ["Si", 0.8333, 0.5, 0.454], ["Si", 0.0, 0.8333, 0.454], ["Si", 0.0, 0.3333, 0.454], ["C", 1.0, 0.5, 0.4397], ["C", 0.1667, 0.8333, 0.4397], ["C", 0.0, 0.0, 0.4397], ["C", 0.1667, 0.3333, 0.4397], ["C", 0.3333, 0.6667, 0.4397], ["C", 0.3333, 0.1667, 0.4397], ["C", 0.5, 0.5, 0.4397], ["C", 0.6667, 0.8333, 0.4397], ["C", 0.5, 1.0, 0.4397], ["C", 0.6667, 0.3333, 0.4397], ["C", 0.8333, 0.6667, 0.4397], ["C", 0.8333, 0.1667, 0.4397], ["Si", 1.0, 0.5, 0.3964], ["Si", 0.1667, 0.8333, 0.3964], ["Si", 0.0, 0.0, 0.3964], ["Si", 0.1667, 0.3333, 0.3964], ["Si", 0.3333, 0.6667, 0.3964], ["Si", 0.3333, 0.1667, 0.3964], ["Si", 0.5, 0.5, 0.3964], ["Si", 0.6667, 0.8333, 0.3964], ["Si", 0.5, 1.0, 0.3964], ["Si", 0.6667, 0.3333, 0.3964], ["Si", 0.8333, 0.6667, 0.3964], ["Si", 0.8333, 0.1667, 0.3964], ["C", 0.1667, 0.6667, 0.382], ["C", 0.3333, 0.0, 0.382], ["C", 0.1667, 0.1667, 0.382], ["C", 0.3333, 0.5, 0.382], ["C", 0.5, 0.8333, 0.382], ["C", 0.5, 0.3333, 0.382], ["C", 0.6667, 0.6667, 0.382], ["C", 0.8333, 0.0, 0.382], ["C", 0.6667, 0.1667, 0.382], ["C", 0.8333, 0.5, 0.382], ["C", 0.0, 0.8333, 0.382], ["C", 0.0, 0.3333, 0.382], ["H", 0.1667, 0.6667, 0.3575], ["H", 0.3333, 0.0, 0.3575], ["H", 0.1667, 0.1667, 0.3575], ["H", 0.3333, 0.5, 0.3575], ["H", 0.5, 0.8333, 0.3575], ["H", 0.5, 0.3333, 0.3575], ["H", 0.6667, 0.6667, 0.3575], ["H", 0.8333, 0.0, 0.3575], ["H", 0.6667, 0.1667, 0.3575], ["H", 0.8333, 0.5, 0.3575], ["H", 0.0, 0.8333, 0.3575], ["H", 0.0, 0.3333, 0.3575], ["Si", 0.9956, 0.4985, 0.9978], ["Si", 0.1727, 0.836, 0.999], ["Si", 0.9973, 0.9988, 0.0011], ["Si", 0.1684, 0.3282, 0.9974], ["Si", 0.336, 0.6709, 0.9982], ["Si", 0.3358, 0.1694, 0.9998], ["Si", 0.5102, 0.5014, 0.9992], ["Si", 0.6672, 0.8349, 0.0026], ["Si", 0.5024, 0.001, 0.0022], ["Si", 0.6706, 0.3285, 0.0004], ["Si", 0.8349, 0.6702, 0.0016], ["Si", 0.8334, 0.1626, 0.0005], ["C", 0.1654, 0.6642, 0.0127], ["C", 0.335, 0.003, 0.0147], ["C", 0.167, 0.1653, 0.0142], ["C", 0.3368, 0.5002, 0.0106], ["C", 0.4995, 0.8321, 0.0155], ["C", 0.5041, 0.3328, 0.0139], ["C", 0.6678, 0.6681, 0.0156], ["C", 0.8342, 0.0, 0.0167], ["C", 0.6696, 0.1648, 0.0154], ["C", 0.8334, 0.5005, 0.0143], ["C", 0.005, 0.835, 0.0136], ["C", 0.0025, 0.3337, 0.0119], ["Si", 0.1659, 0.6658, 0.0566], ["Si", 0.3331, 0.0007, 0.0576], ["Si", 0.1665, 0.1663, 0.0573], ["Si", 0.3339, 0.5002, 0.0562], ["Si", 0.4995, 0.8326, 0.058], ["Si", 0.501, 0.3332, 0.0573], ["Si", 0.6663, 0.6665, 0.0581], ["Si", 0.8334, 0.0003, 0.0585], ["Si", 0.6671, 0.1661, 0.058], ["Si", 0.8333, 0.5, 0.0574], ["Si", 0.0016, 0.8338, 0.0573], ["Si", 0.0008, 0.3335, 0.0565], ["C", 0.1667, 0.5, 0.0719], ["C", 0.3333, 0.8333, 0.0719], ["C", 0.1667, 1.0, 0.0719], ["C", 0.3333, 0.3333, 0.0719], ["C", 0.5, 0.6667, 0.0719], ["C", 0.5, 0.1667, 0.0719], ["C", 0.6667, 0.5, 0.0719], ["C", 0.8333, 0.8333, 0.0719], ["C", 0.6667, 1.0, 0.0719], ["C", 0.8333, 0.3333, 0.0719], ["C", 0.0, 0.6667, 0.0719], ["C", 0.0, 0.1667, 0.0719], ["Si", 0.1667, 0.5, 0.1152], ["Si", 0.3333, 0.8333, 0.1152], ["Si", 0.1667, 1.0, 0.1152], ["Si", 0.3333, 0.3333, 0.1152], ["Si", 0.5, 0.6667, 0.1152], ["Si", 0.5, 0.1667, 0.1152], ["Si", 0.6667, 0.5, 0.1152], ["Si", 0.8333, 0.8333, 0.1152], ["Si", 0.6667, 1.0, 0.1152], ["Si", 0.8333, 0.3333, 0.1152], ["Si", 0.0, 0.6667, 0.1152], ["Si", 0.0, 0.1667, 0.1152], ["C", 0.1667, 0.6667, 0.1296], ["C", 0.3333, 0.0, 0.1296], ["C", 0.1667, 0.1667, 0.1296], ["C", 0.3333, 0.5, 0.1296], ["C", 0.5, 0.8333, 0.1296], ["C", 0.5, 0.3333, 0.1296], ["C", 0.6667, 0.6667, 0.1296], ["C", 0.8333, 0.0, 0.1296], ["C", 0.6667, 0.1667, 0.1296], ["C", 0.8333, 0.5, 0.1296], ["C", 0.0, 0.8333, 0.1296], ["C", 0.0, 0.3333, 0.1296], ["Si", 0.1667, 0.6667, 0.1728], ["Si", 0.3333, 0.0, 0.1728], ["Si", 0.1667, 0.1667, 0.1728], ["Si", 0.3333, 0.5, 0.1728], ["Si", 0.5, 0.8333, 0.1728], ["Si", 0.5, 0.3333, 0.1728], ["Si", 0.6667, 0.6667, 0.1728], ["Si", 0.8333, 0.0, 0.1728], ["Si", 0.6667, 0.1667, 0.1728], ["Si", 0.8333, 0.5, 0.1728], ["Si", 0.0, 0.8333, 0.1728], ["Si", 0.0, 0.3333, 0.1728], ["C", 1.0, 0.5, 0.187], ["C", 0.1667, 0.8333, 0.187], ["C", 0.0, 0.0, 0.187], ["C", 0.1667, 0.3333, 0.187], ["C", 0.3333, 0.6667, 0.187], ["C", 0.3333, 0.1667, 0.187], ["C", 0.5, 0.5, 0.187], ["C", 0.6667, 0.8333, 0.187], ["C", 0.5, 1.0, 0.187], ["C", 0.6667, 0.3333, 0.187], ["C", 0.8333, 0.6667, 0.187], ["C", 0.8333, 0.1667, 0.187], ["Si", 1.0, 0.5, 0.2303], ["Si", 0.1667, 0.8333, 0.2303], ["Si", 0.0, 0.0, 0.2303], ["Si", 0.1667, 0.3333, 0.2303], ["Si", 0.3333, 0.6667, 0.2303], ["Si", 0.3333, 0.1667, 0.2303], ["Si", 0.5, 0.5, 0.2303], ["Si", 0.6667, 0.8333, 0.2303], ["Si", 0.5, 1.0, 0.2303], ["Si", 0.6667, 0.3333, 0.2303], ["Si", 0.8333, 0.6667, 0.2303], ["Si", 0.8333, 0.1667, 0.2303], ["C", 0.1667, 0.6667, 0.2448], ["C", 0.3333, 0.0, 0.2448], ["C", 0.1667, 0.1667, 0.2448], ["C", 0.3333, 0.5, 0.2448], ["C", 0.5, 0.8333, 0.2448], ["C", 0.5, 0.3333, 0.2448], ["C", 0.6667, 0.6667, 0.2448], ["C", 0.8333, 0.0, 0.2448], ["C", 0.6667, 0.1667, 0.2448], ["C", 0.8333, 0.5, 0.2448], ["C", 0.0, 0.8333, 0.2448], ["C", 0.0, 0.3333, 0.2448], ["H", 0.1667, 0.6667, 0.2692], ["H", 0.3333, 0.0, 0.2692], ["H", 0.1667, 0.1667, 0.2692], ["H", 0.3333, 0.5, 0.2692], ["H", 0.5, 0.8333, 0.2692], ["H", 0.5, 0.3333, 0.2692], ["H", 0.6667, 0.6667, 0.2692], ["H", 0.8333, 0.0, 0.2692], ["H", 0.6667, 0.1667, 0.2692], ["H", 0.8333, 0.5, 0.2692], ["H", 0.0, 0.8333, 0.2692], ["H", 0.0, 0.3333, 0.2692], ["O", 0.9401, 0.2292, 0.7882], ["O", 0.8115, 0.9683, 0.9137], ["Si", 0.8682, 0.1692, 0.8212], ["Si", 0.5644, 0.8967, 0.6879], ["O", 0.2044, 0.3895, 0.7736], ["Si", 0.2254, 0.5851, 0.8563], ["O", 0.338, 0.1894, 0.9624], ["O", 0.6706, 0.6822, 0.9163], ["O", 0.7345, 0.198, 0.8294], ["O", 0.4757, 0.397, 0.8597], ["O", 0.4915, 0.531, 0.7792], ["O", 0.9672, 0.4869, 0.9603], ["O", 0.4527, 0.988, 0.8241], ["O", 0.001, 0.512, 0.6625], ["Ta", 0.9844, 0.2049, 0.698], ["O", 0.1929, 0.5955, 0.7058], ["O", 0.4658, 0.509, 0.6644], ["O", 0.6588, 0.3295, 0.6658], ["O", 0.8736, 0.0375, 0.7225], ["O", 0.5577, 0.7586, 0.8157], ["Ta", 0.9549, 0.8295, 0.803], ["Si", 0.6933, 0.5873, 0.9417], ["O", 0.2042, 0.8472, 0.9617], ["Si", 0.0532, 0.5809, 0.8045], ["Si", 0.8194, 0.4018, 0.939], ["O", 0.2842, 0.477, 0.864], ["O", 0.7537, 0.4964, 0.9238], ["O", 0.7234, 0.4072, 0.865], ["Si", 0.3528, 0.4062, 0.7605], ["O", 0.6126, 0.9567, 0.8651], ["Si", 0.5583, 0.3077, 0.8541], ["O", 0.9686, 0.9958, 0.964], ["O", 0.7015, 0.5068, 0.7119], ["O", 0.3432, 0.7471, 0.8635], ["O", 0.829, 0.6712, 0.6641], ["Si", 0.8335, 0.8928, 0.7421], ["Si", 0.5953, 0.1052, 0.7412], ["O", 0.3449, 0.7064, 0.9611], ["O", 0.0213, 0.0133, 0.666], ["O", 0.2105, 0.0153, 0.7156], ["Ta", 0.1167, 0.0023, 0.8785], ["O", 0.3898, 0.8984, 0.9132], ["Si", 0.3224, 0.3568, 0.875], ["Si", 0.627, 0.3402, 0.7016], ["O", 0.7578, 0.6914, 0.8023], ["O", 0.615, 0.9972, 0.7185], ["Si", 0.0455, 0.3629, 0.7662], ["O", 0.6417, 0.1181, 0.7768], ["Si", 0.2502, 0.235, 0.9385], ["O", 0.3303, 0.6683, 0.6578], ["O", 0.8012, 0.9957, 0.8212], ["O", 0.8503, 0.3304, 0.909], ["Si", 0.6628, 0.8747, 0.8416], ["Si", 0.8235, 0.9921, 0.9503], ["Si", 0.0978, 0.6458, 0.686], ["O", 0.4953, 0.1578, 0.8737], ["Ta", 0.8882, 0.3822, 0.8656], ["O", 0.4263, 0.0574, 0.746], ["Si", 0.1733, 0.0836, 0.6863], ["O", 0.9993, 0.3248, 0.7299], ["O", 0.8278, 0.6827, 0.9647], ["O", 0.8283, 0.1387, 0.9629], ["O", 0.4924, 0.9923, 0.9652], ["O", 0.6815, 0.8531, 0.9653], ["O", 0.0641, 0.7386, 0.7982], ["O", 0.3655, 0.4638, 0.726], ["O", 0.8361, 0.7848, 0.7175], ["O", 0.0317, 0.5044, 0.7716], ["O", 0.4956, 0.9718, 0.6656], ["Si", 0.6129, 0.6936, 0.7887], ["O", 0.3044, 0.143, 0.6625], ["O", 0.3345, 0.2439, 0.7605], ["O", 0.2285, 0.9253, 0.8694], ["O", 0.194, 0.5881, 0.8198], ["O", 0.5457, 0.5062, 0.9622], ["O", 0.338, 0.3556, 0.9121], ["O", 0.8543, 0.1772, 0.6651], ["O", 0.157, 0.0886, 0.9181], ["O", 0.7211, 0.792, 0.8626], ["O", 0.9625, 0.933, 0.7677], ["O", 0.9187, 0.4876, 0.8263], ["Si", 0.351, 0.1456, 0.734], ["Ta", 0.4282, 0.9499, 0.8703], ["O", 0.5461, 0.2658, 0.8172], ["O", 0.6876, 0.2608, 0.724], ["O", 0.1557, 0.2032, 0.7062], ["O", 0.1559, 0.357, 0.6649], ["Si", 0.5798, 0.1353, 0.8101], ["Si", 0.3545, 0.8575, 0.9484], ["Si", 0.7843, 0.8186, 0.8968], ["O", 0.9641, 0.2591, 0.8505], ["O", 0.1724, 0.304, 0.96], ["O", 0.69, 0.3103, 0.9638], ["O", 0.1616, 0.7965, 0.6648], ["Si", 0.839, 0.6548, 0.7004], ["O", 0.203, 0.1968, 0.8627], ["O", 0.0758, 0.536, 0.8755], ["O", 0.4569, 0.2641, 0.7091], ["Ta", 0.3453, 0.5567, 0.6912], ["O", 0.6708, 0.8714, 0.6644], ["O", 0.0215, 0.9462, 0.836], ["O", 0.4862, 0.7403, 0.7051], ["O", 0.6795, 0.81, 0.7603], ["O", 0.9432, 0.8373, 0.8931], ["O", 0.987, 0.6579, 0.7094]]}, "definitions": "The barrier for holes is the channel's valence edge less the insulator's, and that for electrons is the insulator's conduction edge less the channel's. By our own rule, the glass's valence edge passes over one filled level for every 20 anions, which in oxides usually puts it 0.2 to 0.7 eV under the highest, and with nitrogen can put it further. Its conduction edge passes over up to as many empty levels that are spread over fewer than ten atoms.", "run_times": ["r²SCAN and HSE06 on the channel's crystal (8 atoms): 8 s on 16 vCPUs (Intel Xeon).", "melt, quench and vibrations of the glass with PET-MAD, 6 runs (124 atoms): 1,035 to 2,204 s each on 4 vCPUs (AMD EPYC, Intel Xeon).", "r²SCAN relaxation of the glass in the DFT code, 6 runs (124 atoms): 179 to 843 s each on 16 vCPUs (AMD EPYC).", "levels of the glass in the DFT code, once with HSE06 and twice with dielectric-dependent PBE0, 6 runs (124 atoms): 319 to 1,192 s each on 16 vCPUs (AMD EPYC, Intel Xeon).", "melt and quench of the insulator on the channel with PET-MAD, 10 runs (273 atoms): 682 to 2,113 s each on 16 vCPUs (AMD EPYC, Intel Xeon).", "r²SCAN relaxation of the stack in the DFT code, 10 runs (369 atoms): 154 to 502 s each on 16 vCPUs (AMD EPYC, Intel Xeon)."]}